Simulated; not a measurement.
{"formula": "Sr6AgSi2", "space_group": "Immm", "property": "magnetic ground state among collinear orders", "method": {"name": "r²SCAN", "program": "dft", "known_error": "On metals with no moment on V to Ni or in an f shell in our tests, it told rightly whether a magnet has a net moment or is an antiferromagnet in 4 of 7, gave moments to 7 of 18 that have no magnetic order, and made weak magnets' moments several times too large. Its competing phases and elements may have used any of our builds. Put on one zero, their energies agreed within 0.13 meV per atom in nine of ten, but about one magnetic run in fifty ended in another state."}, "notes": ["The moments are spins alone, and a site's is that within a sphere whose radius is about 0.4 of its atom's shortest bond.", "A label such as Ag1 counts that element's sites, in the structure's order.", "The polarisation is averaged over about 0.1 eV.", "r²SCAN can give a metal moments that are too large, or that the real one lacks, and can choose the wrong order."], "caution": "Some of these results are doubtful; see the notes after them.", "structure": {"cell": {"a": 10.568, "b": 10.798, "c": 11.406}, "sites": [["Sr", "8l", 0, 0.3116, 0.3224], ["Sr", "8m", 0.1978, 0, 0.2328], ["Sr", "8n", 0.1801, 0.2833, 0], ["Ag", "2a", 0, 0, 0], ["Ag", "2c", 0.5, 0.5, 0], ["Si", "4e", 0.3745, 0, 0], ["Si", "4j", 0.5, 0, 0.3928]], "relaxed_in": "r²SCAN", "starting_structure": "a calculated one from the Alexandria database"}, "values": {"magnetic_order": "ferromagnetic", "kind_of_order_is_decided_in_this_method": true, "net_moment_μB_per_formula_unit": 0.27, "magnetisation_T": 0.01, "site_moments_μB": {"Ag1": -0.04, "Ag2": -0.16}, "spin_polarisation_at_fermi_level_percent": 42, "list_of_orders": [{"order": "parallel spins", "energy_meV_per_magnetic_atom": 0}, {"order": "parallel spins (0.2 μB on only half of the Ag)", "energy_meV_per_magnetic_atom": 22}, {"order": "no moments", "energy_meV_per_magnetic_atom": 260}]}, "ground_state": {"method": "r²SCAN", "program": "dft", "energy_above_hull_meV_per_atom": 89}, "notes_on_the_results": {"notes": ["By their coarse meshes of k-points, the list's energies can be several meV off.", "This is the lowest state found from four collinear starts. The list's distances and energies, per magnetic atom, are from rougher runs with fewer k-points, on the structure relaxed from parallel spins. With the two compared states relaxed and with the full k-points, the best other state lies 223 meV per magnetic atom higher. Most of the moment lies outside the spheres of the atoms that count as magnetic, so these energies aren't couplings between those atoms' spins. The atoms that count as magnetic here are half of the Ag."]}}